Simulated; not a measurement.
{"material": "amorphous Mg₀.₉La₀.₁O₀.₆₄N₀.₂₇ on Si", "family": "amorphous insulators on silicon, germanium and other cubic channels", "design": {"channel": "Si", "host": "Mg", "guest": "La", "share": 0.1, "nitrogen": 0.3}, "what": "one periodic stack of amorphous Mg₀.₉La₀.₁O₀.₆₄N₀.₂₇ and Si(001), with two interfaces", "formula": "La8Mg71N26O60Si88", "method": "A stack is periodic, with two abrupt interfaces on Si(001), and has no native oxide, interlayer, hydrogen or fixed charge. The insulator has just enough extra anions to take the electrons of the faces' cut bonds. The insulator was melted and quenched between the faces by the learned potential PET-MAD, with every mass set to 25 u, under restraints that keep the channel whole, its back bonds free of anions, the anions apart and the film unpolarised. Then r²SCAN relaxed it for up to about eight steps at one k-point, with the channel's inner planes held, and lined up the two sides by the potentials at their atoms. The insulator's edges are medians over 6 cells of the glass alone, which PET-MAD quenched and r²SCAN relaxed. They are from PBE0 with 1/ε∞ of exact exchange, in one snapshot of PET-MAD's zero-point and 300 K vibrations. The channel's edges are HSE06's at r²SCAN's lattice, with the valence edge raised as spin–orbit coupling raises r²SCAN's. The code is our DFT code, but for the channel's lattice and spin–orbit shift and the glass's ε∞, which are VASP's.", "check_against_measurements": {"summary": "This method failed its check, against internal photoemission from one group on 12 channels and photoemission from seven groups on silicon. Between channels, a change in the insulator's conduction edge over the channel's valence edge was 0.68 eV off (root mean square), where 0.5 was allowed and predicting no change gives 0.70. A change of insulator was 0.69 eV off for electrons, against 0.64, and 0.87 for holes, against 0.92. Without silica, both were about twice as far off as predicting no change. Against internal photoemission, the conduction edges of insulators other than silica lay 0.5 eV too low on silicon, on average, and 0.5 eV too high on germanium. Barriers for holes were 0.7 eV too high on average, and Al₂O₃'s and HfO₂'s on silicon 0.9 to 2.3 eV too high. Nine of the alloy channels weren't compared, SiGe among them. The channel's gap, which the barrier for electrons subtracts, is unchecked, as are the density, the permittivity and the bonds.", "properties": {}}, "caveats": ["The potential feels no long-range field, and it sets where the ions near the interface end up, and so the interface's dipole. Melting eight pairs again in r²SCAN moved their mean barriers by up to 0.7 eV, and the standard errors leave that out.", "A stack has a gap if r²SCAN gives it over 0.3 eV at its one k-point. The others are averaged in, and the mean is unsound if they are the majority.", "By our own rule, a cell is partly crystallised if its cations' strongest Bragg peak is over half a perfect crystal's. Glassy ones have 0.15 to 0.4 of it, and some lie between.", "The hybrid's gaps of these glasses can miss those of real films by about 2 eV either way. Silica's is 9.9 eV against a measured 8.9 (Afanas'ev and Stesmans, 2000)."], "against_photoemission": "This very pair wasn't compared. In the check's MgO on Si, the insulator's conduction edge over the channel's valence edge is 0.80 eV below one group's measured value, and the barrier for holes is 0.31 eV above what follows from that group's gap of the insulator. Nitrogen moves the valence edge, and this design may miss by another amount.", "this_stack": {"electron_barrier_ev": 0.106, "hole_barrier_ev": 1.973, "r2scan_gap_at_one_k_point_ev": 0.471}, "mean_of_all_stacks": {"electron_barrier_ev": 0.457, "hole_barrier_ev": 1.623, "percent_with_a_gap": 80.0}, "partly_crystallised": false, "strongest_bragg_peak_of_the_cations": 0.175, "mean_atom_of_the_channel_faces": {"bonds_to_insulator_anions": 1.938, "bonds_to_insulator_cations": 0.25, "bonds_along_the_face": 0.0, "share_with_under_four_bonds": 0.0}, "largest_force_left_ev_angstrom": 0.629, "quench_ps": 13.8, "structure_from_learned_potential": {"lattice_angstrom": [[10.88, 0.0, 0.0], [0.0, 10.88, 0.0], [0.0, 0.0, 33.691]], "sites_fractional": [["Si", 0.0234, 0.0356, 0.4016], ["Si", 0.2326, 0.2388, 0.4117], ["Si", 0.9662, 0.4899, 0.4049], ["Si", 0.2904, 0.78, 0.384], ["Si", 0.4836, 0.9577, 0.4116], ["Si", 0.7653, 0.26, 0.4085], ["Si", 0.5404, 0.5235, 0.4134], ["Si", 0.7331, 0.7343, 0.4054], ["Si", 0.1233, 0.3762, 0.3662], ["Si", 0.3794, 0.1229, 0.3717], ["Si", 0.1215, 0.8833, 0.3615], ["Si", 0.3853, 0.6037, 0.3651], ["Si", 0.6263, 0.3747, 0.3673], ["Si", 0.8739, 0.1309, 0.3622], ["Si", 0.6221, 0.8733, 0.3641], ["Si", 0.8699, 0.6287, 0.3627], ["Si", 0.0008, 0.2543, 0.323], ["Si", 0.2575, 0.0078, 0.3242], ["Si", 0.9983, 0.7511, 0.323], ["Si", 0.2488, 0.4947, 0.3238], ["Si", 0.4974, 0.2498, 0.3269], ["Si", 0.7493, 0.9988, 0.3237], ["Si", 0.4995, 0.7465, 0.3238], ["Si", 0.7474, 0.4976, 0.3237], ["Si", 0.125, 0.125, 0.2826], ["Si", 0.375, 0.375, 0.2826], ["Si", 0.125, 0.625, 0.2826], ["Si", 0.375, 0.875, 0.2826], ["Si", 0.625, 0.125, 0.2826], ["Si", 0.875, 0.375, 0.2826], ["Si", 0.625, 0.625, 0.2826], ["Si", 0.875, 0.875, 0.2826], ["Si", 0.0, 0.0, 0.2422], ["Si", 0.25, 0.25, 0.2422], ["Si", 0.0, 0.5, 0.2422], ["Si", 0.25, 0.75, 0.2422], ["Si", 0.5, 0.0, 0.2422], ["Si", 0.75, 0.25, 0.2422], ["Si", 0.5, 0.5, 0.2422], ["Si", 0.75, 0.75, 0.2422], ["Si", 0.125, 0.375, 0.2018], ["Si", 0.375, 0.125, 0.2018], ["Si", 0.125, 0.875, 0.2018], ["Si", 0.375, 0.625, 0.2018], ["Si", 0.625, 0.375, 0.2018], ["Si", 0.875, 0.125, 0.2018], ["Si", 0.625, 0.875, 0.2018], ["Si", 0.875, 0.625, 0.2018], ["Si", 0.0, 0.25, 0.1615], ["Si", 0.25, 0.0, 0.1615], ["Si", 0.0, 0.75, 0.1615], ["Si", 0.25, 0.5, 0.1615], ["Si", 0.5, 0.25, 0.1615], ["Si", 0.75, 0.0, 0.1615], ["Si", 0.5, 0.75, 0.1615], ["Si", 0.75, 0.5, 0.1615], ["Si", 0.125, 0.125, 0.1211], ["Si", 0.375, 0.375, 0.1211], ["Si", 0.125, 0.625, 0.1211], ["Si", 0.375, 0.875, 0.1211], ["Si", 0.625, 0.125, 0.1211], ["Si", 0.875, 0.375, 0.1211], ["Si", 0.625, 0.625, 0.1211], ["Si", 0.875, 0.875, 0.1211], ["Si", 0.9999, 0.0009, 0.0803], ["Si", 0.2467, 0.2543, 0.0798], ["Si", 0.0016, 0.4973, 0.0806], ["Si", 0.2483, 0.7539, 0.081], ["Si", 0.5015, 0.9994, 0.0793], ["Si", 0.7468, 0.2531, 0.0819], ["Si", 0.4979, 0.5031, 0.0798], ["Si", 0.7502, 0.7489, 0.0788], ["Si", 0.1235, 0.376, 0.0372], ["Si", 0.3799, 0.1377, 0.0406], ["Si", 0.1332, 0.8861, 0.0395], ["Si", 0.3616, 0.6215, 0.04], ["Si", 0.6305, 0.3835, 0.0404], ["Si", 0.8679, 0.1243, 0.0423], ["Si", 0.6239, 0.87, 0.036], ["Si", 0.884, 0.6261, 0.0402], ["Si", 0.9804, 0.2544, 0.0008], ["Si", 0.283, 0.996, 0.9995], ["Si", 0.0261, 0.7419, 0.0019], ["Si", 0.2133, 0.531, 0.9951], ["Si", 0.5179, 0.2502, 0.9996], ["Si", 0.7199, 0.0337, 0.9998], ["Si", 0.4658, 0.7611, 0.9999], ["Si", 0.7808, 0.4791, 0.9995], ["Mg", 0.8736, 0.4021, 0.9254], ["O", 0.3977, 0.5427, 0.6549], ["Mg", 0.2066, 0.6195, 0.8473], ["Mg", 0.0099, 0.6561, 0.7978], ["Mg", 0.9753, 0.6627, 0.5727], ["Mg", 0.3677, 0.3521, 0.8371], ["N", 0.3708, 0.7511, 0.5899], ["Mg", 0.3247, 0.8299, 0.7104], ["Mg", 0.6578, 0.331, 0.5605], ["Mg", 0.7894, 0.6331, 0.4806], ["O", 0.8838, 0.0634, 0.7351], ["O", 0.7854, 0.9413, 0.8175], ["Mg", 0.8867, 0.2111, 0.6097], ["Mg", 0.954, 0.9286, 0.8427], ["O", 0.5006, 0.4493, 0.4537], ["O", 0.9639, 0.0104, 0.8969], ["O", 0.0228, 0.3169, 0.5934], ["O", 0.1891, 0.2391, 0.8972], ["O", 0.3961, 0.7926, 0.5086], ["Mg", 0.4099, 0.5377, 0.9262], ["O", 0.9015, 0.7166, 0.5218], ["Mg", 0.4696, 0.591, 0.8461], ["Mg", 0.1403, 0.1633, 0.5965], ["O", 0.8597, 0.5724, 0.6064], ["Mg", 0.188, 0.4768, 0.4457], ["Mg", 0.783, 0.8497, 0.5385], ["O", 0.9742, 0.2576, 0.8291], ["Mg", 0.6069, 0.147, 0.8844], ["Mg", 0.7885, 0.2949, 0.8355], ["Mg", 0.4477, 0.4475, 0.6041], ["Mg", 0.9928, 0.4358, 0.8393], ["Mg", 0.6235, 0.9155, 0.6837], ["O", 0.8078, 0.4866, 0.8278], ["Mg", 0.1841, 0.43, 0.5893], ["O", 0.6446, 0.7402, 0.5242], ["N", 0.5636, 0.3523, 0.7044], ["N", 0.371, 0.8474, 0.4206], ["Mg", 0.1405, 0.2003, 0.4916], ["N", 0.0682, 0.7645, 0.8447], ["Mg", 0.2055, 0.8867, 0.8301], ["Mg", 0.7431, 0.7929, 0.7853], ["Mg", 0.5426, 0.3075, 0.7645], ["Mg", 0.6439, 0.3745, 0.48], ["O", 0.2668, 0.0554, 0.9544], ["Mg", 0.9526, 0.8575, 0.4781], ["O", 0.3477, 0.4504, 0.5547], ["O", 0.5991, 0.5366, 0.5935], ["O", 0.8845, 0.3667, 0.9876], ["Mg", 0.3899, 0.078, 0.84], ["Mg", 0.4946, 0.6898, 0.6348], ["Mg", 0.6694, 0.8625, 0.858], ["O", 0.555, 0.2907, 0.6081], ["O", 0.8025, 0.791, 0.4456], ["O", 0.0033, 0.1887, 0.9578], ["O", 0.2776, 0.4625, 0.9568], ["Mg", 0.7306, 0.0417, 0.7685], ["Mg", 0.7288, 0.6145, 0.8632], ["Mg", 0.7162, 0.5949, 0.5553], ["Mg", 0.8617, 0.1416, 0.9214], ["O", 0.4854, 0.2972, 0.9538], ["Mg", 0.8417, 0.1527, 0.5135], ["Mg", 0.4445, 0.7951, 0.7979], ["O", 0.0795, 0.5352, 0.55], ["Mg", 0.6412, 0.2548, 0.6588], ["N", 0.7723, 0.7598, 0.8989], ["O", 0.2643, 0.221, 0.8058], ["Mg", 0.279, 0.7628, 0.4671], ["O", 0.9012, 0.7375, 0.7611], ["Mg", 0.1547, 0.3579, 0.7715], ["N", 0.8389, 0.3122, 0.6611], ["Mg", 0.549, 0.7862, 0.4729], ["O", 0.6071, 0.1307, 0.9938], ["Mg", 0.1561, 0.9551, 0.6583], ["O", 0.4608, 0.8533, 0.6702], ["Mg", 0.1161, 0.0885, 0.9225], ["La", 0.52, 0.5656, 0.7175], ["La", 0.9973, 0.685, 0.9095], ["O", 0.3494, 0.7426, 0.8503], ["N", 0.7729, 0.4563, 0.5164], ["Mg", 0.2407, 0.0713, 0.7695], ["N", 0.6136, 0.7098, 0.821], ["O", 0.7674, 0.1841, 0.5676], ["O", 0.9789, 0.267, 0.5055], ["Mg", 0.9595, 0.1593, 0.7801], ["N", 0.7113, 0.2306, 0.782], ["N", 0.0089, 0.5351, 0.4516], ["O", 0.3698, 0.7058, 0.7515], ["Mg", 0.0161, 0.7021, 0.6561], ["O", 0.352, 0.9555, 0.7971], ["Mg", 0.8518, 0.8961, 0.9295], ["O", 0.5267, 0.2751, 0.5154], ["N", 0.4726, 0.4622, 0.7964], ["Mg", 0.8986, 0.382, 0.4709], ["N", 0.1242, 0.6459, 0.9773], ["Mg", 0.2254, 0.5586, 0.6831], ["O", 0.7213, 0.5656, 0.742], ["O", 0.0133, 0.29, 0.7439], ["Mg", 0.3795, 0.3955, 0.4951], ["O", 0.0775, 0.0222, 0.8029], ["Mg", 0.0766, 0.6276, 0.4989], ["O", 0.4487, 0.2218, 0.8714], ["Mg", 0.7138, 0.5359, 0.6371], ["Mg", 0.7771, 0.7213, 0.7115], ["N", 0.8634, 0.3779, 0.4136], ["O", 0.5059, 0.9941, 0.5798], ["O", 0.6497, 0.6693, 0.6695], ["O", 0.3777, 0.8801, 0.9856], ["N", 0.258, 0.3066, 0.4564], ["O", 0.8948, 0.8163, 0.6767], ["O", 0.7657, 0.8961, 0.5922], ["O", 0.1086, 0.5497, 0.6368], ["O", 0.3165, 0.4946, 0.8762], ["O", 0.247, 0.0113, 0.6135], ["Mg", 0.6581, 0.5365, 0.7958], ["N", 0.1755, 0.7655, 0.6805], ["Mg", 0.2189, 0.7116, 0.6212], ["Mg", 0.3865, 0.3561, 0.6772], ["O", 0.2509, 0.0044, 0.8735], ["Mg", 0.9543, 0.4002, 0.5449], ["Mg", 0.3984, 0.9213, 0.6209], ["Mg", 0.3, 0.5421, 0.7695], ["La", 0.3937, 0.1871, 0.5731], ["Mg", 0.6724, 0.0457, 0.5966], ["O", 0.5334, 0.9793, 0.8764], ["Mg", 0.9591, 0.4407, 0.6319], ["Mg", 0.9078, 0.9025, 0.6238], ["N", 0.7476, 0.2657, 0.8963], ["Mg", 0.7616, 0.9939, 0.4507], ["N", 0.0111, 0.4838, 0.8965], ["O", 0.9849, 0.0706, 0.6381], ["O", 0.8345, 0.9787, 0.505], ["Mg", 0.3504, 0.2139, 0.9214], ["N", 0.2732, 0.2927, 0.6272], ["Mg", 0.8504, 0.1106, 0.6807], ["La", 0.8065, 0.3665, 0.7322], ["N", 0.7349, 0.5092, 0.9535], ["N", 0.2061, 0.1148, 0.5399], ["O", 0.0528, 0.7971, 0.6032], ["N", 0.6296, 0.6423, 0.4314], ["O", 0.6825, 0.8767, 0.7368], ["La", 0.1353, 0.2395, 0.6881], ["O", 0.5668, 0.5439, 0.8943], ["O", 0.952, 0.8177, 0.968], ["La", 0.3752, 0.8756, 0.9083], ["O", 0.6878, 0.0701, 0.6572], ["La", 0.2061, 0.9097, 0.5478], ["O", 0.1271, 0.1282, 0.4231], ["Mg", 0.1296, 0.1716, 0.8448], ["Mg", 0.6563, 0.6621, 0.9352], ["Mg", 0.5598, 0.1413, 0.4759], ["O", 0.2647, 0.5857, 0.4842], ["Mg", 0.3445, 0.629, 0.5378], ["O", 0.766, 0.0236, 0.9542], ["La", 0.018, 0.8953, 0.7336], ["N", 0.1894, 0.0377, 0.713], ["N", 0.7259, 0.2091, 0.456], ["Mg", 0.1742, 0.4139, 0.9087], ["N", 0.135, 0.5159, 0.8026], ["O", 0.4861, 0.6992, 0.9548], ["Mg", 0.5063, 0.828, 0.553], ["N", 0.2562, 0.413, 0.7204], ["N", 0.5688, 0.9723, 0.4538], ["O", 0.9436, 0.9837, 0.4374], ["Mg", 0.6256, 0.3871, 0.9214], ["O", 0.1216, 0.8081, 0.4911]]}, "structure_after_r2scan": {"lattice_angstrom": [[10.88, 0.0, 0.0], [0.0, 10.88, 0.0], [0.0, 0.0, 33.691]], "sites_fractional": [["Si", 0.0303, 0.0276, 0.4004], ["Si", 0.2358, 0.2341, 0.4094], ["Si", 0.9659, 0.483, 0.4051], ["Si", 0.2928, 0.775, 0.3839], ["Si", 0.49, 0.9494, 0.4114], ["Si", 0.7699, 0.2495, 0.4071], ["Si", 0.5437, 0.5156, 0.4116], ["Si", 0.7387, 0.725, 0.404], ["Si", 0.1247, 0.3727, 0.366], ["Si", 0.3849, 0.1189, 0.3721], ["Si", 0.1274, 0.8796, 0.3596], ["Si", 0.3848, 0.5967, 0.3658], ["Si", 0.6295, 0.367, 0.3669], ["Si", 0.8789, 0.1231, 0.3619], ["Si", 0.6273, 0.8676, 0.364], ["Si", 0.8748, 0.6223, 0.3621], ["Si", 0.0001, 0.2527, 0.3228], ["Si", 0.2604, 0.0093, 0.3235], ["Si", 0.9986, 0.7496, 0.3224], ["Si", 0.2478, 0.4932, 0.3233], ["Si", 0.4976, 0.2483, 0.3261], ["Si", 0.7493, 0.9969, 0.3232], ["Si", 0.499, 0.7453, 0.3239], ["Si", 0.7476, 0.4952, 0.3234], ["Si", 0.125, 0.125, 0.2826], ["Si", 0.375, 0.375, 0.2826], ["Si", 0.125, 0.625, 0.2826], ["Si", 0.375, 0.875, 0.2826], ["Si", 0.625, 0.125, 0.2826], ["Si", 0.875, 0.375, 0.2826], ["Si", 0.625, 0.625, 0.2826], ["Si", 0.875, 0.875, 0.2826], ["Si", 0.0, 0.0, 0.2422], ["Si", 0.25, 0.25, 0.2422], ["Si", 0.0, 0.5, 0.2422], ["Si", 0.25, 0.75, 0.2422], ["Si", 0.5, 0.0, 0.2422], ["Si", 0.75, 0.25, 0.2422], ["Si", 0.5, 0.5, 0.2422], ["Si", 0.75, 0.75, 0.2422], ["Si", 0.125, 0.375, 0.2018], ["Si", 0.375, 0.125, 0.2018], ["Si", 0.125, 0.875, 0.2018], ["Si", 0.375, 0.625, 0.2018], ["Si", 0.625, 0.375, 0.2018], ["Si", 0.875, 0.125, 0.2018], ["Si", 0.625, 0.875, 0.2018], ["Si", 0.875, 0.625, 0.2018], ["Si", 0.0, 0.25, 0.1615], ["Si", 0.25, 0.0, 0.1615], ["Si", 0.0, 0.75, 0.1615], ["Si", 0.25, 0.5, 0.1615], ["Si", 0.5, 0.25, 0.1615], ["Si", 0.75, 0.0, 0.1615], ["Si", 0.5, 0.75, 0.1615], ["Si", 0.75, 0.5, 0.1615], ["Si", 0.125, 0.125, 0.1211], ["Si", 0.375, 0.375, 0.1211], ["Si", 0.125, 0.625, 0.1211], ["Si", 0.375, 0.875, 0.1211], ["Si", 0.625, 0.125, 0.1211], ["Si", 0.875, 0.375, 0.1211], ["Si", 0.625, 0.625, 0.1211], ["Si", 0.875, 0.875, 0.1211], ["Si", 0.0004, 0.9994, 0.0804], ["Si", 0.2479, 0.2524, 0.08], ["Si", 0.0009, 0.4964, 0.0805], ["Si", 0.2492, 0.7528, 0.0809], ["Si", 0.5022, 0.9981, 0.0793], ["Si", 0.7473, 0.2518, 0.0815], ["Si", 0.4984, 0.5019, 0.0798], ["Si", 0.7509, 0.7479, 0.0788], ["Si", 0.1224, 0.3708, 0.0376], ["Si", 0.3796, 0.1346, 0.0404], ["Si", 0.1322, 0.8835, 0.0392], ["Si", 0.3599, 0.6164, 0.0399], ["Si", 0.6302, 0.3823, 0.0399], ["Si", 0.8661, 0.1196, 0.042], ["Si", 0.6226, 0.8668, 0.0357], ["Si", 0.8822, 0.6245, 0.0396], ["Si", 0.9783, 0.2499, 0.0011], ["Si", 0.2836, 0.9908, 0.9999], ["Si", 0.0267, 0.7378, 0.0017], ["Si", 0.2115, 0.5236, 0.9957], ["Si", 0.5178, 0.2467, 0.9996], ["Si", 0.7176, 0.0299, 0.9996], ["Si", 0.4638, 0.7559, 0.0003], ["Si", 0.7816, 0.4758, 0.9989], ["Mg", 0.874, 0.3879, 0.9255], ["O", 0.394, 0.5304, 0.6535], ["Mg", 0.2004, 0.6052, 0.8485], ["Mg", 0.0032, 0.6427, 0.7998], ["Mg", 0.9706, 0.6347, 0.5727], ["Mg", 0.3642, 0.34, 0.8374], ["N", 0.3584, 0.7491, 0.5878], ["Mg", 0.3139, 0.823, 0.71], ["Mg", 0.6786, 0.2993, 0.5552], ["Mg", 0.8179, 0.6136, 0.4775], ["O", 0.8759, 0.0466, 0.7367], ["O", 0.7805, 0.9327, 0.8194], ["Mg", 0.8911, 0.1721, 0.6113], ["Mg", 0.951, 0.9155, 0.8436], ["O", 0.5051, 0.4432, 0.4526], ["O", 0.9626, 0.0028, 0.8967], ["O", 0.0198, 0.2878, 0.5943], ["O", 0.1873, 0.2282, 0.8968], ["O", 0.4129, 0.7697, 0.5077], ["Mg", 0.4076, 0.5247, 0.9269], ["O", 0.9178, 0.6991, 0.5203], ["Mg", 0.4642, 0.579, 0.8462], ["Mg", 0.1576, 0.151, 0.5932], ["O", 0.8448, 0.5389, 0.6015], ["Mg", 0.1816, 0.4673, 0.4444], ["Mg", 0.7942, 0.8263, 0.5369], ["O", 0.9693, 0.2426, 0.829], ["Mg", 0.6031, 0.1373, 0.8841], ["Mg", 0.7832, 0.2831, 0.8356], ["Mg", 0.4665, 0.4584, 0.6019], ["Mg", 0.99, 0.4199, 0.8389], ["Mg", 0.6114, 0.8889, 0.6845], ["O", 0.8025, 0.4743, 0.8283], ["Mg", 0.1792, 0.4152, 0.5959], ["O", 0.6584, 0.7203, 0.5208], ["N", 0.5589, 0.3359, 0.7027], ["N", 0.3758, 0.8402, 0.4198], ["Mg", 0.1509, 0.1922, 0.4892], ["N", 0.063, 0.7509, 0.8461], ["Mg", 0.2028, 0.8709, 0.8309], ["Mg", 0.738, 0.7858, 0.7878], ["Mg", 0.5337, 0.2941, 0.7635], ["Mg", 0.647, 0.3639, 0.4776], ["O", 0.2654, 0.0499, 0.9547], ["Mg", 0.9672, 0.8428, 0.4768], ["O", 0.3662, 0.4406, 0.5532], ["O", 0.5824, 0.5954, 0.5941], ["O", 0.8849, 0.3636, 0.9882], ["Mg", 0.3831, 0.0667, 0.8401], ["Mg", 0.4724, 0.6901, 0.6355], ["Mg", 0.6645, 0.8516, 0.859], ["O", 0.5785, 0.3126, 0.6039], ["O", 0.8126, 0.7778, 0.444], ["O", 0.9999, 0.1869, 0.9573], ["O", 0.2732, 0.4538, 0.9571], ["Mg", 0.7231, 0.0299, 0.7702], ["Mg", 0.7213, 0.6017, 0.8636], ["Mg", 0.7082, 0.5724, 0.5522], ["Mg", 0.8589, 0.1319, 0.9213], ["O", 0.4818, 0.2955, 0.954], ["Mg", 0.8527, 0.1297, 0.5127], ["Mg", 0.4408, 0.7825, 0.7973], ["O", 0.0857, 0.513, 0.5522], ["Mg", 0.6459, 0.2484, 0.6557], ["N", 0.7679, 0.7501, 0.8988], ["O", 0.2595, 0.2073, 0.8059], ["Mg", 0.2939, 0.7403, 0.466], ["O", 0.8928, 0.7258, 0.764], ["Mg", 0.1537, 0.3434, 0.7717], ["N", 0.8419, 0.2727, 0.6631], ["Mg", 0.5645, 0.7706, 0.4721], ["O", 0.6088, 0.1302, 0.991], ["Mg", 0.1367, 0.9496, 0.6587], ["O", 0.443, 0.8512, 0.6688], ["Mg", 0.1132, 0.0802, 0.9233], ["La", 0.5144, 0.5487, 0.7169], ["La", 0.9872, 0.6686, 0.9106], ["O", 0.3432, 0.7301, 0.8497], ["N", 0.7774, 0.4315, 0.5171], ["Mg", 0.2349, 0.0573, 0.7696], ["N", 0.6082, 0.6973, 0.8211], ["O", 0.7743, 0.1497, 0.5673], ["O", 0.9867, 0.2477, 0.5048], ["Mg", 0.9586, 0.1416, 0.7805], ["N", 0.7015, 0.2187, 0.7821], ["N", 0.0021, 0.5282, 0.4532], ["O", 0.366, 0.6936, 0.7504], ["Mg", 0.0148, 0.6722, 0.6586], ["O", 0.3481, 0.9429, 0.7971], ["Mg", 0.8511, 0.8866, 0.9293], ["O", 0.5392, 0.2592, 0.5133], ["N", 0.4675, 0.45, 0.7957], ["Mg", 0.8983, 0.3575, 0.4703], ["N", 0.1203, 0.6364, 0.9778], ["Mg", 0.2227, 0.5473, 0.6818], ["O", 0.7174, 0.5453, 0.7405], ["O", 0.0117, 0.2738, 0.7447], ["Mg", 0.377, 0.3972, 0.4921], ["O", 0.0743, 0.0066, 0.8033], ["Mg", 0.0839, 0.6153, 0.5009], ["O", 0.4444, 0.2097, 0.8715], ["Mg", 0.7098, 0.5892, 0.6334], ["Mg", 0.7692, 0.708, 0.716], ["N", 0.8642, 0.3702, 0.4128], ["O", 0.5015, 0.9824, 0.5773], ["O", 0.6329, 0.6861, 0.6736], ["O", 0.3761, 0.8747, 0.9856], ["N", 0.2602, 0.3024, 0.454], ["O", 0.8852, 0.7778, 0.6778], ["O", 0.755, 0.8582, 0.5912], ["O", 0.084, 0.5067, 0.6442], ["O", 0.3139, 0.4819, 0.8764], ["O", 0.2247, 0.9826, 0.6107], ["Mg", 0.6542, 0.5234, 0.7952], ["N", 0.17, 0.7497, 0.6798], ["Mg", 0.2067, 0.7372, 0.6196], ["Mg", 0.3834, 0.3415, 0.6748], ["O", 0.2462, 0.9917, 0.8737], ["Mg", 0.9633, 0.3769, 0.5451], ["Mg", 0.391, 0.9234, 0.6195], ["Mg", 0.2949, 0.5307, 0.7693], ["La", 0.4098, 0.1967, 0.5699], ["Mg", 0.6715, 0.0143, 0.5961], ["O", 0.5301, 0.9688, 0.876], ["Mg", 0.9344, 0.4093, 0.632], ["Mg", 0.8946, 0.8667, 0.6257], ["N", 0.7444, 0.2555, 0.8962], ["Mg", 0.7721, 0.9741, 0.4493], ["N", 0.0098, 0.4712, 0.8957], ["O", 0.9686, 0.0295, 0.6421], ["O", 0.8454, 0.9577, 0.5041], ["Mg", 0.3478, 0.2043, 0.9221], ["N", 0.277, 0.2725, 0.6259], ["Mg", 0.8371, 0.0847, 0.6818], ["La", 0.801, 0.3431, 0.732], ["N", 0.7387, 0.5023, 0.9521], ["N", 0.2317, 0.1184, 0.5373], ["O", 0.0327, 0.7624, 0.6058], ["N", 0.6342, 0.6333, 0.4286], ["O", 0.6741, 0.8667, 0.7391], ["La", 0.1271, 0.2356, 0.6876], ["O", 0.5629, 0.5336, 0.8947], ["O", 0.9554, 0.8131, 0.9671], ["La", 0.3744, 0.8657, 0.9078], ["O", 0.6775, 0.0458, 0.6555], ["La", 0.2442, 0.9091, 0.5406], ["O", 0.1311, 0.1232, 0.4215], ["Mg", 0.1252, 0.1557, 0.8453], ["Mg", 0.6533, 0.654, 0.9358], ["Mg", 0.5701, 0.1278, 0.4736], ["O", 0.2658, 0.5674, 0.4845], ["Mg", 0.3421, 0.6169, 0.5392], ["O", 0.765, 0.0135, 0.9542], ["La", 0.0107, 0.8795, 0.7341], ["N", 0.1796, 0.0231, 0.7133], ["N", 0.7359, 0.1984, 0.455], ["Mg", 0.1717, 0.4015, 0.9096], ["N", 0.1307, 0.5029, 0.8024], ["O", 0.4842, 0.6929, 0.9551], ["Mg", 0.5228, 0.7954, 0.5558], ["N", 0.2547, 0.3993, 0.7197], ["N", 0.5786, 0.9582, 0.4531], ["O", 0.9552, 0.972, 0.4368], ["Mg", 0.6256, 0.3788, 0.9219], ["O", 0.1381, 0.795, 0.4908]]}, "definitions": "The barrier for holes is the channel's valence edge less the insulator's, and that for electrons is the insulator's conduction edge less the channel's. By our own rule, the glass's valence edge passes over one filled level for every 20 anions, which in oxides usually puts it 0.2 to 0.7 eV under the highest, and with nitrogen can put it further. Its conduction edge passes over up to as many empty levels that are spread over fewer than ten atoms.", "run_times": ["r²SCAN and HSE06 on the channel's crystal in our DFT code (8 atoms): 26 s on 16 vCPUs (Intel Xeon).", "melt, quench and vibrations of the glass with PET-MAD, 6 runs (132 atoms): 1,288 to 1,425 s each on 4 vCPUs (Intel Xeon).", "r²SCAN relaxation of the glass in our DFT code, 6 runs (132 atoms): 103 to 543 s each on 16 vCPUs (AMD EPYC).", "levels of the glass in our DFT code, once with HSE06 and twice with dielectric-dependent PBE0, 6 runs (132 atoms): 415 to 891 s each on 16 vCPUs (AMD EPYC, Intel Xeon).", "melt and quench of the insulator on the channel with PET-MAD, 10 runs (253 atoms): 790 to 1,354 s each on 16 vCPUs (AMD EPYC, Intel Xeon).", "r²SCAN relaxation of the stack in our DFT code, 10 runs (253 atoms): 148 to 351 s each on 16 vCPUs (AMD EPYC)."]}